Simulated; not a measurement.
{"material": "PbZr₀.₅Ti₀.₅O₃/Ba₀.₅Sr₀.₅Zr₀.₇₅Sn₀.₂₅O₃ on Ba₀.₅Sr₀.₅Zr₀.₇₅Sn₀.₂₅O₃(001)", "family": "junctions of perovskite oxides", "design": {"substrate": "Ba0.5Sr0.5Zr0.75Sn0.25O3", "face": "001", "first": "PbZr0.5Ti0.5O3", "second": "Ba0.5Sr0.5Zr0.75Sn0.25O3"}, "junction": "PbZr₀.₅Ti₀.₅O₃/Ba₀.₅Sr₀.₅Zr₀.₇₅Sn₀.₂₅O₃ on Ba₀.₅Sr₀.₅Zr₀.₇₅Sn₀.₂₅O₃(001)", "structure": "perovskite", "substrate": "Ba₀.₅Sr₀.₅Zr₀.₇₅Sn₀.₂₅O₃", "face": "(001)", "method": {"program": "dft", "version": "0.2.0 for most permittivities and relaxations of superlattices", "settings": "PAW at 520 eV. Each layer is relaxed in r²SCAN as a strained bulk crystal. Its band edges are those of a dielectric-dependent hybrid, which is PBE0 with its share of exact exchange set once to the inverse of the layer's electronic permittivity in r²SCAN. r²SCAN adds the shifts from a finer k-mesh and from spin–orbit coupling. The potentials at the atoms of an r²SCAN superlattice line up the two layers, whose middles are held while the interfaces relax, and the barriers are the mean of its two interfaces'."}, "check_against_measurements": {"summary": "The barrier for holes was compared with five measured junctions (Schafranek et al., 2011; Treske et al., 2015; Baniecki et al., 2017; Kim et al., 2019; Hoffmann et al., 2026), which are too few for a verdict. Two of the five are photoemission values that their authors think 0.3 and 0.4 eV too small, and two more junctions were left out since laboratories disagree. Its mean error was 0.58 eV in a value, more than the measured values' mean size of 0.34 eV, and 0.43 eV in a change between two junctions, which beats predicting no change (0.73 eV) only through one of the five. Two barriers calculated as 1.1 eV were measured as 0.16 and 0.30 eV, and one calculated as −0.54 eV as 0.15 eV. HSE06, which hadn't been chosen beforehand, did better on the same five, with 0.37 eV in a value and 0.16 eV in a change. The barrier for electrons did worse than predicting no change, with a mean error of 1.2 eV on six junctions, whose values were derived from valence offsets and gaps, or from tunnelling fits that their authors call underestimates (Kim et al., 2017 and 2019; Cho et al., 2021). Alloys and the gaps are unchecked.", "properties": {"barrier for holes": {"bar": "missed, with too few cases, an error in a change of 0.43 eV, against a bar of 0.35 and 0.73 for predicting no change, and an error in a value of 0.58 eV, against a bar of 0.17", "least_change_taken_as_resolved": "0.75 eV"}}, "failed": {"barrier for electrons": "an error in a change of 0.83 eV, against a bar of 0.13 and 0.27 for predicting no change"}}, "warnings": "An alloy is one small ordered cell, the interfaces are undoped, and the atoms don't vibrate. Whether a layer could be grown, or would relax its strain, separate or take another structure, is untested. Each bulk layer keeps a centre of inversion, so a ferroelectric is calculated unpolarised. The superlattice's free planes can polarise. In five junctions with a titanate, barring their moves in the plane changed the r²SCAN line-up by up to 0.05 eV. Relaxed in the DFT code's r²SCAN, eleven alloys' lattice constants lay from 0.1% below to 0.8% above the interpolated ones, so an alloy's strains can be out by that much. Two B cations in equal amounts are in rock-salt order, whose gap may be far from a random alloy's. The layers share an AO plane at one interface and a BO₂ plane at the other, and the barriers are the mean of the two. Those planes leave no charge even where the cations' valences differ, so any electron gas is left out.", "definitions": "The barrier for electrons is the second layer's conduction edge less the first's, and that for holes is the first's valence edge less the second's. Of the four methods, the last is the result, and the only one that the check against measurements speaks of. The substrate only sets the lattice in the plane. Strain is positive under tension, against a lattice that in an alloy is interpolated linearly between calculated ones.", "barriers_from_the_first_layer_into_the_second_eV": {"r²SCAN": {"electrons": 1.268, "holes": 0.68}, "HSE06": {"electrons": 1.135, "holes": 0.988}, "dielectric-dependent hybrid": {"electrons": 1.418, "holes": 1.371}, "that hybrid with spin–orbit coupling": {"electrons": 1.491, "holes": 1.358}}, "calculated_alignment": "straddling (type I)", "layers": [{"material": "PbZr₀.₅Ti₀.₅O₃", "is_an_ordered_model_of_an_alloy": true, "strains_along_the_cell_vectors_in_the_plane_percent": [2.63, 2.63], "principal_strains_in_the_plane_percent": [2.63, 2.63], "strain_along_the_growth_percent": -2.13, "mean_bonds_A": {"Zr–O": 2.12, "Ti–O": 1.997}, "mean_B_O_B_angles_degrees": {"in the plane": 165.0, "across the plane": 161.8}, "electronic_permittivity_r2scan": 6.66, "share_of_exact_exchange": 0.15, "orbitals_of_the_edges_r2scan": {"valence": {"O 2p": 0.77, "Pb 6s": 0.225}, "conduction": {"O 2p": 0.015, "Zr 4d": 0.202, "Ti 3d": 0.759, "Pb 6p": 0.023}}, "gap_eV": {"r²SCAN": 2.346, "HSE06": 3.196, "dielectric-dependent hybrid": 3.147, "that hybrid with spin–orbit coupling": 3.084}, "structure_before_relaxing_A": {"symbols": ["O", "O", "O", "O", "O", "O", "O", "O", "O", "O", "O", "O", "Zr", "Ti", "Ti", "Zr", "Pb", "Pb", "Pb", "Pb"], "cell": [[5.855, 0.0, 0.0], [0.0, 5.855, 0.0], [0.0, 0.0, 7.94334]], "positions": [[1.317375, 1.610125, -0.198586], [4.244875, 1.317375, 0.198586], [1.610125, 4.537625, -0.198586], [4.537625, 4.244875, 0.198586], [0.292747, 0.0, 1.985835], [2.634753, 2.9275, 1.985835], [1.317375, 1.610125, 4.170256], [4.244875, 1.317375, 3.773084], [1.610125, 4.537625, 4.170256], [4.537625, 4.244875, 3.773084], [-0.292747, 0.0, 5.957505], [3.220247, 2.9275, 5.957505], [0.0, 0.0, 0.0], [2.9275, 2.9275, 0.0], [0.0, 0.0, 3.97167], [2.9275, 2.9275, 3.97167], [2.9275, 0.0, 1.985835], [0.0, 2.9275, 1.985835], [2.9275, 0.0, 5.957505], [0.0, 2.9275, 5.957505]]}, "structure_after_relaxing_A": {"symbols": ["O", "O", "O", "O", "O", "O", "O", "O", "O", "O", "O", "O", "Zr", "Ti", "Ti", "Zr", "Pb", "Pb", "Pb", "Pb"], "cell": [[5.855, 0.0, 0.0], [0.0, 5.855, 0.0], [-0.080756, 0.0, 7.895859]], "positions": [[1.428441, 1.499479, 7.623982], [4.344694, 1.498311, 0.271995], [1.429551, 4.356689, 7.623864], [4.345803, 4.355521, 0.271878], [0.295678, 0.000707, 2.049242], [2.591444, 2.928207, 1.898688], [1.376816, 1.429189, 4.219925], [4.396319, 1.428021, 3.676052], [1.377925, 4.426979, 4.219807], [4.397429, 4.425811, 3.675935], [5.478566, -0.000707, 5.846617], [3.1828, 2.926793, 5.997172], [-0.0, -0.0, -0.0], [2.9275, 2.9275, 0.0], [-0.040378, -0.0, 3.94793], [2.887122, 2.9275, 3.94793], [3.022999, -0.001607, 1.965709], [-0.135876, 2.925893, 1.982221], [2.751246, 0.001607, 5.930151], [0.055121, 2.929107, 5.913638]]}}, {"material": "Ba₀.₅Sr₀.₅Zr₀.₇₅Sn₀.₂₅O₃", "is_an_ordered_model_of_an_alloy": true, "strains_along_the_cell_vectors_in_the_plane_percent": [0.0, 0.0], "principal_strains_in_the_plane_percent": [0.0, 0.0], "strain_along_the_growth_percent": 0.11, "mean_bonds_A": {"Zr–O": 2.096, "Sn–O": 2.07}, "mean_B_O_B_angles_degrees": {"in the plane": 167.0, "across the plane": 164.3}, "electronic_permittivity_r2scan": 4.26, "share_of_exact_exchange": 0.235, "orbitals_of_the_edges_r2scan": {"valence": {"O 2p": 0.998}, "conduction": {"O 2p": 0.011, "Zr 4d": 0.987}}, "gap_eV": {"r²SCAN": 4.294, "HSE06": 5.32, "dielectric-dependent hybrid": 5.936, "that hybrid with spin–orbit coupling": 5.932}, "structure_before_relaxing_A": {"symbols": ["O", "O", "O", "O", "O", "O", "O", "O", "O", "O", "O", "O", "Zr", "Zr", "Zr", "Sn", "Ba", "Sr", "Ba", "Sr"], "cell": [[5.855, 0.0, 0.0], [0.0, 5.855, 0.0], [0.0, 0.0, 8.281]], "positions": [[1.317375, 1.610125, -0.207006], [4.244875, 1.317375, 0.207006], [1.610125, 4.537625, -0.207006], [4.537625, 4.244875, 0.207006], [0.292778, 0.0, 2.07025], [2.634722, 2.9275, 2.07025], [1.317375, 1.610125, 4.347506], [4.244875, 1.317375, 3.933494], [1.610125, 4.537625, 4.347506], [4.537625, 4.244875, 3.933494], [-0.292778, 0.0, 6.21075], [3.220278, 2.9275, 6.21075], [0.0, 0.0, 0.0], [2.9275, 2.9275, 0.0], [0.0, 0.0, 4.1405], [2.9275, 2.9275, 4.1405], [2.9275, 0.0, 2.07025], [0.0, 2.9275, 2.07025], [2.9275, 0.0, 6.21075], [0.0, 2.9275, 6.21075]]}, "structure_after_relaxing_A": {"symbols": ["O", "O", "O", "O", "O", "O", "O", "O", "O", "O", "O", "O", "Zr", "Zr", "Zr", "Sn", "Ba", "Sr", "Ba", "Sr"], "cell": [[5.855, 0.0, 0.0], [0.0, 5.855, 0.0], [0.010348, -0.013901, 8.290457]], "positions": [[1.273516, 1.652274, 8.014692], [4.213753, 1.287135, 0.018598], [1.651594, 4.553964, 8.271859], [4.591832, 4.188825, 0.275765], [0.174808, 0.223709, 2.075133], [2.682571, 2.777724, 2.088001], [1.427592, 1.517473, 4.412475], [4.385263, 1.463799, 4.125038], [1.480085, 4.3773, 4.165419], [4.437755, 4.323626, 3.877982], [5.69054, -0.23761, 6.215324], [3.182777, 3.063375, 6.202457], [0.0, -0.0, 0.0], [2.9275, 2.9275, 0.0], [0.005174, -0.00695, 4.145229], [2.932674, 2.92055, 4.145229], [2.950686, -0.032986, 2.089658], [0.034719, 2.874797, 2.111662], [2.914662, 0.019085, 6.2008], [-0.024371, 2.966303, 6.178795]]}}], "superlattice": {"thicknesses_A": {"Ba₀.₅Sr₀.₅Zr₀.₇₅Sn₀.₂₅O₃": 22.8, "PbZr₀.₅Ti₀.₅O₃": 25.7}, "atoms_held": [1, 3, 6, 8, 11, 14, 17, 20, 23, 26, 29, 31, 34, 36, 39, 42, 45, 48, 51, 53, 56, 59, 63, 66, 70, 73, 76, 79, 82, 85, 89, 92, 95, 98, 102, 105, 108, 111, 115, 118], "structure_before_relaxing_A": {"symbols": ["O", "O", "O", "O", "O", "O", "O", "O", "O", "O", "O", "O", "O", "O", "O", "O", "O", "O", "O", "O", "O", "O", "O", "O", "O", "O", "O", "O", "O", "O", "O", "O", "O", "Zr", "Zr", "Zr", "Zr", "Zr", "Zr", "Zr", "Zr", "Sn", "Sn", "Sn", "Ba", "Ba", "Ba", "Sr", "Sr", "Sr", "Ba", "Ba", "Sr", "Sr", "Sr", "O", "O", "O", "O", "O", "O", "O", "O", "O", "O", "O", "O", "O", "O", "O", "O", "O", "O", "O", "O", "O", "O", "O", "O", "O", "O", "O", "O", "O", "O", "O", "O", "O", "O", "O", "O", "O", "O", "O", "Zr", "Zr", "Zr", "Ti", "Ti", "Ti", "Ti", "Ti", "Ti", "Ti", "Zr", "Zr", "Zr", "Pb", "Pb", "Pb", "Pb", "Pb", "Pb", "Pb", "Pb", "Pb", "Pb", "Pb", "Pb", "Pb"], "cell": [[5.855, 0.0, 0.0], [0.0, 5.855, 0.0], [-0.234, -0.038228, 48.460298]], "positions": [[1.029168, 1.627947, 48.184533], [1.273516, 1.652274, 8.014692], [1.283864, 1.638373, 16.305149], [4.224101, 1.273234, 8.309055], [4.234449, 1.259333, 16.599512], [1.407246, 4.529637, 48.4417], [1.651594, 4.553964, 8.271859], [1.661942, 4.540063, 16.562316], [4.60218, 4.174924, 8.566222], [4.612528, 4.161023, 16.856679], [0.174808, 0.223709, 2.075133], [0.185156, 0.209808, 10.36559], [0.195504, 0.195907, 18.656047], [2.682571, 2.777724, 2.088001], [2.692919, 2.763823, 10.378458], [2.703267, 2.749922, 18.668915], [1.427592, 1.517473, 4.412475], [1.43794, 1.503572, 12.702932], [1.448288, 1.489671, 20.993389], [4.385263, 1.463799, 4.125038], [4.395611, 1.449898, 12.415495], [4.405959, 1.435997, 20.705952], [1.480085, 4.3773, 4.165419], [1.490433, 4.363399, 12.455876], [1.500781, 4.349498, 20.746333], [4.437755, 4.323626, 3.877982], [4.448103, 4.309725, 12.168439], [4.458451, 4.295824, 20.458896], [5.69054, 5.61739, 6.215324], [5.700888, 5.603489, 14.505781], [3.182777, 3.063375, 6.202457], [3.193125, 3.049474, 14.492914], [3.203473, 3.035573, 22.783371], [0.0, -0.0, -0.0], [0.010348, 5.841099, 8.290457], [0.020696, 5.827198, 16.580914], [2.937848, 2.913599, 8.290457], [2.948196, 2.899698, 16.580914], [0.005174, 5.84805, 4.145229], [0.015522, 5.834149, 12.435686], [0.02587, 5.820248, 20.726143], [2.932674, 2.92055, 4.145229], [2.943022, 2.906649, 12.435686], [2.95337, 2.892748, 20.726143], [2.950686, 5.822014, 2.089658], [2.961034, 5.808113, 10.380115], [2.971382, 5.794212, 18.670572], [0.034719, 2.874797, 2.111662], [0.045067, 2.860896, 10.402119], [0.055415, 2.846995, 18.692576], [2.914662, 0.019085, 6.2008], [2.92501, 0.005184, 14.491257], [-0.024371, 2.966303, 6.178795], [-0.014023, 2.952402, 14.469252], [-0.003675, 2.938501, 22.759709], [1.517465, 1.461251, 24.500844], [1.436709, 1.461251, 32.396703], [1.355953, 1.461251, 40.292562], [4.352962, 1.460083, 25.044716], [4.272206, 1.460083, 32.940575], [4.19145, 1.460083, 40.836434], [4.344694, 1.498311, 0.271995], [1.518575, 4.318461, 24.500726], [1.437819, 4.318461, 32.396585], [1.357063, 4.318461, 40.292444], [4.354071, 4.317293, 25.044599], [4.273315, 4.317293, 32.940458], [4.192559, 4.317293, 40.836317], [4.345803, 4.355521, 0.271878], [0.303946, 5.817479, 26.821963], [0.22319, 5.817479, 34.717822], [0.142434, 5.817479, 42.613681], [2.599712, 2.889979, 26.671409], [2.518956, 2.889979, 34.567268], [2.4382, 2.889979, 42.463127], [1.385084, 1.390961, 28.992646], [1.304328, 1.390961, 36.888505], [1.223572, 1.390961, 44.784364], [4.404587, 1.389793, 28.448773], [4.323831, 1.389793, 36.344632], [4.243075, 1.389793, 44.240491], [1.386193, 4.388751, 28.992528], [1.305437, 4.388751, 36.888387], [1.224681, 4.388751, 44.784246], [4.405697, 4.387583, 28.448656], [4.324941, 4.387583, 36.344515], [4.244185, 4.387583, 44.240374], [5.56759, 5.816065, 22.723479], [5.486834, 5.816065, 30.619338], [5.406078, 5.816065, 38.515197], [5.325322, 5.816065, 46.411056], [3.191068, 2.888565, 30.769893], [3.110312, 2.888565, 38.665752], [3.029556, 2.888565, 46.561611], [0.008268, 5.816772, 24.772721], [-0.072488, 5.816772, 32.66858], [-0.153244, 5.816772, 40.564439], [2.935768, 2.889272, 24.772721], [2.855012, 2.889272, 32.66858], [2.774256, 2.889272, 40.564439], [2.9275, 2.9275, -0.0], [-0.03211, 5.816772, 28.720651], [-0.112866, 5.816772, 36.61651], [-0.193622, 5.816772, 44.512369], [2.89539, 2.889272, 28.720651], [2.814634, 2.889272, 36.61651], [2.733878, 2.889272, 44.512369], [3.031267, 5.815165, 26.73843], [2.950511, 5.815165, 34.634289], [2.869755, 5.815165, 42.530148], [-0.127608, 2.887665, 26.754942], [5.646636, 2.887665, 34.650801], [5.56588, 2.887665, 42.54666], [2.84027, 5.818379, 22.807013], [2.759514, 5.818379, 30.702872], [2.678758, 5.818379, 38.598731], [2.598002, -0.036621, 46.49459], [0.063389, 2.890879, 30.686359], [-0.017367, 2.890879, 38.582218], [-0.098123, 2.890879, 46.478077]]}, "structure_after_relaxing_A": {"symbols": ["O", "O", "O", "O", "O", "O", "O", "O", "O", "O", "O", "O", "O", "O", "O", "O", "O", "O", "O", "O", "O", "O", "O", "O", "O", "O", "O", "O", "O", "O", "O", "O", "O", "Zr", "Zr", "Zr", "Zr", "Zr", "Zr", "Zr", "Zr", "Sn", "Sn", "Sn", "Ba", "Ba", "Ba", "Sr", "Sr", "Sr", "Ba", "Ba", "Sr", "Sr", "Sr", "O", "O", "O", "O", "O", "O", "O", "O", "O", "O", "O", "O", "O", "O", "O", "O", "O", "O", "O", "O", "O", "O", "O", "O", "O", "O", "O", "O", "O", "O", "O", "O", "O", "O", "O", "O", "O", "O", "O", "Zr", "Zr", "Zr", "Ti", "Ti", "Ti", "Ti", "Ti", "Ti", "Ti", "Zr", "Zr", "Zr", "Pb", "Pb", "Pb", "Pb", "Pb", "Pb", "Pb", "Pb", "Pb", "Pb", "Pb", "Pb", "Pb"], "cell": [[5.855, 0.0, 0.0], [0.0, 5.855, 0.0], [-0.234, -0.038228, 48.460298]], "positions": [[1.165897, 1.493225, 48.454444], [1.273516, 1.652274, 8.014692], [1.285413, 1.639724, 16.301217], [4.224101, 1.273234, 8.309055], [4.236591, 1.271391, 16.578165], [1.262079, 4.279222, 48.614704], [1.651594, 4.553964, 8.271859], [1.649802, 4.539457, 16.570259], [4.60218, 4.174924, 8.566222], [4.60382, 4.174606, 16.847633], [0.086666, 0.183061, 2.093518], [0.185156, 0.209808, 10.36559], [0.161421, 0.222334, 18.644663], [2.79549, 2.774745, 2.064695], [2.692919, 2.763823, 10.378458], [2.718423, 2.751994, 18.655758], [1.42622, 1.537419, 4.35476], [1.43794, 1.503572, 12.702932], [1.351551, 1.590559, 20.936967], [4.371399, 1.419498, 4.1777], [4.395611, 1.449898, 12.415495], [4.342306, 1.420831, 20.746268], [1.533959, 4.39327, 4.124998], [1.490433, 4.363399, 12.455876], [1.5803, 4.463445, 20.677504], [4.488819, 4.28217, 3.912985], [4.448103, 4.309725, 12.168439], [4.520796, 4.23685, 20.472314], [5.723019, 5.604026, 6.218376], [5.700888, 5.603489, 14.505781], [3.169699, 3.060714, 6.20581], [3.193125, 3.049474, 14.492914], [3.081428, 3.176654, 22.764119], [0.115817, -0.062415, 0.054029], [0.010348, 5.841099, 8.290457], [0.014176, 5.834244, 16.569959], [2.937848, 2.913599, 8.290457], [2.948651, 2.904465, 16.574512], [0.015913, 5.831656, 4.153963], [0.015522, 5.834149, 12.435686], [-0.022915, 5.853292, 20.693477], [2.96737, 2.916004, 4.146778], [2.943022, 2.906649, 12.435686], [2.91749, 2.897438, 20.710077], [2.982144, 5.834727, 2.072985], [2.961034, 5.808113, 10.380115], [2.958935, 5.801141, 18.673624], [0.139202, 2.854054, 2.063705], [0.045067, 2.860896, 10.402119], [0.060017, 2.859898, 18.672477], [2.917587, 0.016643, 6.199174], [2.92501, 0.005184, 14.491257], [-0.019869, 2.95981, 6.16948], [-0.014023, 2.952402, 14.469252], [-0.151214, 2.949818, 22.729305], [1.454231, 1.616237, 24.495734], [1.436709, 1.461251, 32.396703], [1.23023, 1.514531, 40.361627], [4.34884, 1.524368, 24.649186], [4.272206, 1.460083, 32.940575], [4.099769, 1.440122, 40.731417], [4.26718, 1.436592, 0.088011], [1.672494, 4.464451, 24.735614], [1.437819, 4.318461, 32.396585], [1.330629, 4.338263, 40.334626], [4.51025, 4.282959, 24.856605], [4.273315, 4.317293, 32.940458], [4.164205, 4.317989, 40.768503], [4.395806, 4.252827, 0.285808], [0.258875, 5.818278, 26.789782], [0.22319, 5.817479, 34.717822], [-0.199616, 6.005143, 42.625176], [2.968739, 2.926686, 26.638068], [2.518956, 2.889979, 34.567268], [2.474805, 2.833074, 42.503654], [1.408281, 1.355265, 28.925632], [1.304328, 1.390961, 36.888505], [1.079517, 1.510537, 44.644956], [4.433358, 1.344895, 28.603055], [4.323831, 1.389793, 36.344632], [4.048983, 1.369216, 44.518522], [1.561489, 4.413711, 28.795445], [1.305437, 4.388751, 36.888387], [1.225149, 4.469067, 44.60237], [4.553027, 4.293748, 28.53311], [4.324941, 4.387583, 36.344515], [4.232419, 4.471418, 44.418234], [5.964654, 5.594269, 22.751379], [5.680978, 5.65621, 30.605879], [5.406078, 5.816065, 38.515197], [5.43446, 5.873383, 46.461865], [3.233795, 2.930219, 30.753225], [3.110312, 2.888565, 38.665752], [2.637557, 2.855806, 46.619678], [-0.143178, 5.883646, 24.760507], [-0.072488, 5.816772, 32.66858], [-0.092184, 5.785851, 40.535885], [2.803167, 2.85385, 24.656026], [2.855012, 2.889272, 32.66858], [2.932982, 2.92083, 40.566606], [3.086707, 2.926192, 0.156287], [-0.182554, 5.849055, 28.696691], [-0.112866, 5.816772, 36.61651], [-0.029574, 5.795581, 44.556876], [2.80242, 2.788552, 28.726863], [2.814634, 2.889272, 36.61651], [2.86859, 3.03071, 44.540642], [2.614844, 5.521047, 26.762582], [2.950511, 5.815165, 34.634289], [3.124444, 5.95418, 42.592248], [-0.403079, 3.000423, 26.665807], [5.646636, 2.887665, 34.650801], [5.982228, 2.681608, 42.561842], [2.625583, 5.665167, 22.791364], [2.584557, 5.769869, 30.687107], [2.678758, 5.818379, 38.598731], [3.04667, 0.254983, 46.444238], [-0.154827, 3.044772, 30.621668], [-0.017367, 2.890879, 38.582218], [0.212766, 2.767739, 46.623668]]}}, "run_times": ["r²SCAN relaxation of a strained layer in the DFT code, 4 runs (20 atoms): 39 to 82 s each on 16 vCPUs (AMD EPYC, Intel Xeon).", "r²SCAN bands and permittivity of a strained layer in the DFT code, 2 runs (20 atoms): 106 to 143 s each on 16 vCPUs (AMD EPYC).", "r²SCAN, HSE06, dielectric-dependent hybrid and spin–orbit levels of a strained layer in the DFT code, 2 runs (20 atoms): 242 to 251 s each on 16 vCPUs (AMD EPYC, Intel Xeon).", "r²SCAN relaxation of the superlattice (120 atoms): 492 s on 16 vCPUs (Intel Xeon)."]}